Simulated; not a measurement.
{"formula": "Hf2Zr6Co3Au", "space_group": "C222", "property": "relaxed structure and formation energy", "method": {"name": "r²SCAN", "program": "our DFT code", "known_error": "On magnetic metals in our tests, it missed measured formation enthalpies by 0.08 eV per atom and volumes by 2% on average. Its competing phases and elements may have used any of our builds. Put on one zero, their energies agreed within 0.13 meV per atom in nine of ten, but about one magnetic run in fifty ended in another state."}, "notes": ["A learned potential took the relaxation's first steps, and DFT finished it. No distortion of lower symmetry was looked for, except any that an order of spins or orbitals brings, so the crystal may be unstable against one.", "The values with spin–orbit coupling rest on a further run, with no atom moved and the spins started along c. All the others leave it out. In our tests on six compounds, our DFT code and VASP differed by 0.01 eV per atom on average in the coupling's effect on the formation energy.", "The hull is built from a list of measured and predicted phases of these elements, in the same method. Most of those were relaxed by a learned potential and then loosely by DFT, which in a few left the potential's cell as it was.", "In our tests the cohesive energies of 22 transition metals missed by 0.4 eV per atom on average, and a compound carries its elements' errors in proportion.", "The states at the Fermi level are averaged over about 0.1 eV.", "A label such as Zr1 counts that element's sites, in the structure's order.", "Our list of phases has no other structure of this formula, so none was compared.", "r²SCAN puts the magnetic metals Cr, Fe and Co too low in energy beside many of their compounds, so one that has been made can seem unstable, most of all where that element is among its competing phases. In our tests, the formation energies of CoSb, Co₂P, Zr₂Co, HfCo₂, FeGe, FeSi and Cr₃Si lay about 0.1 to 0.2 eV per atom above measured ones, but those of Pt's alloys with Cr or Fe (CrPt₃, FePt, FePt₃ and Fe₃Pt) lay about as far below.", "r²SCAN can give a metal moments that are too large, or that the real one lacks, and can choose the wrong order."], "caution": "Some of these results are doubtful; see the notes after them.", "structure": {"cell": {"a": 5.478, "b": 8.999, "c": 9.283}, "sites": [["Hf", "4k", 0.25, 0.25, 0.9224], ["Zr", "4k", 0.25, 0.25, 0.5935], ["Zr", "8l", 0.2445, 0.4201, 0.2338], ["Co", "2a", 0, 0, 0], ["Co", "2b", 0, 0.5, 0], ["Co", "2c", 0.5, 0, 0.5], ["Au", "2d", 0, 0, 0.5]], "relaxed_in": "r²SCAN", "before_relaxation": {"source": "a calculated one, made by putting other elements into a structure from the Materials Project or the Crystallography Open Database and relaxing it with the learned potential PET-OMat", "space_group": "C222", "cell": {"a": 5.377, "b": 9.218, "c": 9.202}, "sites": [["Hf", "4k", 0.25, 0.25, 0.9215], ["Zr", "4k", 0.25, 0.25, 0.591], ["Zr", "8l", 0.2438, 0.4152, 0.2337], ["Co", "2a", 0, 0, 0], ["Co", "2b", 0, 0.5, 0], ["Co", "2c", 0.5, 0, 0.5], ["Au", "2d", 0, 0, 0.5]]}}, "values": {"formation_energy_eV_per_atom": -0.219, "energy_above_hull_meV_per_atom": 97, "cohesive_energy_eV_per_atom": 5.59, "band_gap_eV": 0.0, "states_at_fermi_level_per_eV_per_atom": 1.03, "unenhanced_sommerfeld_coefficient_mJ_per_K2_per_mol_of_atoms": 2.42, "density_g_per_cm3": 9.27, "volume_Å3_per_atom": 19.07, "magnetic_order": "antiferromagnetic", "kind_of_order_is_decided_in_this_method": false, "net_moment_μB_per_formula_unit": 0.0, "formation_energy_with_spin_orbit_eV_per_atom": -0.235, "band_gap_with_spin_orbit_eV": 0.0, "states_at_fermi_level_with_spin_orbit_per_eV_per_atom": 1.02, "dimensions_of_bonding": 3, "is_polar": false, "nearest_neighbours_Å": {"Zr–Co": 2.65, "Hf–Co": 2.73, "Co–Au": 2.74, "Zr–Au": 2.77}, "neighbours": {"Hf": "4 Co at 2.73 Å, 9 Zr at 3.05 to 3.48 Å and 2 Hf at 3.10 Å", "Zr1": "2 Au at 2.77 Å, 2 Co at 2.77 Å, 1 Hf at 3.05 Å and 10 Zr at 3.24 to 3.67 Å", "Zr2": "3 Co (1 at 2.65, 1 at 2.68 and 1 at 2.90 Å), 1 Au at 2.93 Å, 7 Zr at 3.04 to 3.67 Å and 4 Hf at 3.27 to 3.48 Å", "Co1": "4 Zr at 2.68 Å, 4 Hf at 2.73 Å and 2 Co at 2.74 Å", "Co2": "4 Zr at 2.65 Å, 4 Hf at 2.73 Å and 2 Co at 2.74 Å", "Co3": "2 Au at 2.74 Å and 8 Zr (4 at 2.77 and 4 at 2.90 Å)", "Au": "2 Co at 2.74 Å and 8 Zr (4 at 2.77 and 4 at 2.93 Å)"}, "lowest_mixture_of_other_formulas": [{"formula": "Zr3Au", "space_group": "Pm-3n", "share_of_atoms": 0.333, "formation_energy_eV_per_atom": -0.375, "structure_is_from": "the Materials Project"}, {"formula": "HfCo", "space_group": "Pm-3m", "share_of_atoms": 0.333, "formation_energy_eV_per_atom": -0.412, "structure_is_from": "the Materials Project"}, {"formula": "ZrCo", "space_group": "Pm-3m", "share_of_atoms": 0.167, "formation_energy_eV_per_atom": -0.318, "structure_is_from": "the Materials Project"}, {"formula": "Zr", "share_of_atoms": 0.167}], "energy_above_that_mixture_meV_per_atom": 97}, "notes_on_the_results": {"notes": ["The formation energy is relative to hcp Hf, ω-Zr (lower in r²SCAN than its usual form), ferromagnetic fcc Co (lower in r²SCAN than its usual form) and fcc Au.", "The magnetic order is undecided, since the lowest states are too close to rank with confidence."]}, "run_times": {"relaxation_and_ground_state": ["The learned potential PET-OMat, first guess at the structure, which DFT may not use (12 atoms): 11 s on 4 vCPUs (AMD EPYC).", "Our DFT code, r²SCAN single point, 9 runs: from 18 s (12 atoms, 180 k-points, light settings) to 19 min (24 atoms, 90 k-points, spin-polarised, light settings) on 4 vCPUs, summing to 35 min.", "Our DFT code, r²SCAN single point, 11 runs (spin-polarised): from 23 s (12 atoms, 240 k-points, light settings) to 3.1 min (24 atoms, 120 k-points, light settings) on 16 vCPUs (AMD EPYC), summing to 17 min.", "Our DFT code, r²SCAN relaxation (12 atoms, 180 k-points, spin-polarised, 8 steps): 5.4 min on 4 vCPUs (Intel Xeon 6975P-C).", "Our DFT code, r²SCAN relaxation (24 atoms, 192 k-points, spin-polarised, 6 steps): 16 s on one H100 GPU.", "Our DFT code, r²SCAN single point (24 atoms, 120 k-points, spin-polarised, light settings): 81 s on 16 vCPUs (AMD EPYC).", "Our DFT code, r²SCAN single point with band energies (24 atoms, 192 k-points, bands at 120 k-points, spin-polarised): 5.0 min on 16 vCPUs (AMD EPYC).", "Our DFT code, r²SCAN single point with density of states (24 atoms, 54 k-points, 432-point k-mesh for the density of states, spin-polarised): 1.9 min on 16 vCPUs (AMD EPYC).", "Our DFT code, r²SCAN+SOC single point with density of states (24 atoms, 54 k-points, 432-point k-mesh for the density of states): 12 s on one H100 GPU.", "Together these used 9.5 vCPU-hours and 28 s of an H100."]}}